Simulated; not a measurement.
{"formula": "Mg3Pd4Zn", "space_group": "I4/mmm", "property": "optical response and colour of a metal", "method": {"name": "r²SCAN", "program": "dft", "known_error": "In our tests on 21 metals, its reflectance near 633 nm missed the measured one by 4 percentage points in the median, but by 19 to 28 in copper, TiN and AuAl₂, and in an earlier test by 38 in VN."}, "notes": ["The spectrum is that of independent particles, without local fields or spin–orbit coupling. The free electrons' damping isn't calculated, but taken as 0.1 eV. The transitions between bands are smeared by 0.1 eV, and their lifetimes, which would smooth peaks and dips, are left out.", "A reflectance is a flat surface's at normal incidence, and the colour is that of its mirror reflection in daylight. They and ε are means over polarisations. The film is free-standing and has that mean ε, and the sunlight is AM1.5G. The sphere is far smaller than the wavelength, and a value for a range is a mean over photon energy.", "The lowest plasmon is taken as the first energy at which ε₁ rises through zero with an ε₂ under 2, or under 5 if that zero is sharp. The strongest peak of energy loss can lie far higher. Over 8 eV ε₁ often grazes zero, so the plasmon can be many eV wide, and another zero could have counted. Its energy hasn't been tested against measurement."], "structure": {"cell": {"a": 4.489, "c": 12.043}, "sites": [["Mg", "2a", 0, 0, 0], ["Mg", "4e", 0, 0, 0.2529], ["Pd", "8g", 0, 0.5, 0.122], ["Zn", "2b", 0, 0, 0.5]], "relaxed_in": "r²SCAN", "starting_structure": "a calculated one from the Alexandria database"}, "values": {"unscreened_plasma_energy_of_free_electrons_eV": 7.11, "least_unscreened_plasma_energy_over_polarisations_eV": 5.6, "polarisation_of_plasmon_and_onset": "across c", "lowest_plasmon_eV": 14.84, "interband_onset_eV": null, "reflectance_percent": {"450 nm": 51, "550 nm": 61, "633 nm": 68, "650 nm": 70}, "permittivity_at_633_nm": {"ε1": -8.6, "ε2": 8.9}, "interband_ε2": {"0.5 eV": 27, "0.75 eV": 17, "1 eV": 12, "1.25 eV": 8.6, "1.5 eV": 7.5, "2 eV": 8.3, "3 eV": 6.7, "5 eV": 4.6}, "plasmonic_quality_−ε1/ε2_at_633_nm": 0.97, "colour_CIELAB": {"L*": 82, "a*": 2, "b*": 9, "C*": 10}, "sunlight_absorbed_by_an_opaque_piece_percent": 27, "daylight_through_a_10_nm_film_percent": 41, "width_of_hyperbolic_range_eV": 0.0, "absorption_of_a_small_sphere_in_water_um2_per_um3": {"400 to 700 nm": 31, "700 to 1350 nm": 3.4}, "mean_interband_ε2_from_800_to_2500_nm": 13}, "ground_state": {"method": "r²SCAN", "program": "dft", "energy_above_hull_meV_per_atom": 7, "magnetic_order": "none"}, "notes_on_the_results": {"notes": ["The free electrons' plasma energy is 7.11 eV (7.8 across c and 5.6 along c). The plasmon is given for light polarised across c, where the crystal conducts best. That polarisation's ε₁ first rises through zero at 6.96 eV, but with an ε₂ of 2.4 that is too damped to count as a plasmon. With such a loss a zero counts only if its width is under a fifth of its energy, and this one's width is 4.24 eV. The lowest zero that is sharp, or has little loss, is the plasmon at 14.84 eV.", "For light polarised across c, the ε₂ of the transitions between bands is already over 1 at 0.3 eV, the lowest energy that is looked at, so no onset is given. A clear window, in which it stays under 1 just above the plasmon, is looked for only where the plasmon lies under 5 eV.", "At 633 nm, by axis, ε is −9.5 + 6.5i across c and −6.8 + 14i along c. Depending on the polarisation, it reflects 72% across c and 60% along c, a contrast of 13 points by the unrounded values.", "The absorption of a small sphere of it in water has no strong, clear peak between 0.5 and 5 eV, but rises to 99 μm² per μm³ by 5 eV. The sphere's plasmon needs ε₁ near −3.5 and a small ε₂.", "From 6.70 eV to 6.96 eV, ε₁ is negative for one polarisation and positive for another. But to count as hyperbolic it has to be larger in size than ε₂ in both, and no such range is 0.05 eV wide. Within that stretch it comes nearest at 6.87 eV, where ε is −0.09 + 2.5i across c and 0.10 + 2.7i along c."]}, "run_times": {"this_property": ["r²SCAN single point with independent-particle optics (8 atoms, 512 k-points, 119 bands, k·p interpolation between the k-points): 1.9 min on 4 vCPUs (AMD EPYC)."]}}